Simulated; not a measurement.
{"formula": "Gd4N2S3", "space_group": "C2/m", "property": "magnetic ordering temperature, exchange couplings and magnons", "method": {"name": "r²SCAN fit to collinear orders' energies, with a classical Monte Carlo", "program": "The DFT code and UppASD 6.0.2", "known_error": "Our tests had too few crystals with such spins to give its error."}, "notes": ["These values belong to the calculated collinear order, which may well not be the real one, and another order would have others.", "The couplings are from the energies of collinear orders, with the relaxed crystal held. 25 runs were made, in cells of up to 18 atoms. The k-meshes have 24 to 48 points.", "The Curie–Weiss temperature is much rougher than an ordering temperature, and can have the wrong sign where couplings compete.", "A coupling's neighbours are the number of such pairs that an atom of its first site has, on average.", "With the same couplings, quantum spins S would have mean-field and Curie–Weiss temperatures (S + 1)/S times as large as these classical ones.", "The model leaves out the spins' dipolar energy, which matters where they order at a few kelvin.", "An element's sites are numbered as they come in the structure.", "The remaining notes are on the crystal's structure and ground state.", "The gap in r²SCAN is typically 20 to 30% too narrow, by our tests.", "r²SCAN can choose the wrong magnetic order, or give one to a crystal that really has none."], "caution": "Some of these results are doubtful; see the notes after them.", "values": {"neel_temperature_K": 7.9, "mean_field_temperature_K": 14, "curie_weiss_temperature_K": -22, "model_keeps_the_order": null, "magnon_bandwidth_meV": null, "mean_spins_with_what_they_induce_μB": {"Gd1": 7.0, "Gd2": 7.0}, "chief_couplings": [{"pair": "Gd1–Gd1", "distance_Å": 3.44, "neighbours": 2, "spins": "opposed", "J_meV": -0.36}, {"pair": "Gd1–Gd1", "distance_Å": 3.88, "neighbours": 2, "spins": "parallel", "J_meV": -0.47}, {"pair": "Gd1–Gd1", "distance_Å": 5.36, "neighbours": 1, "spins": "opposed", "J_meV": -0.12}, {"pair": "Gd1–Gd1", "distance_Å": 5.82, "neighbours": 1, "spins": "opposed", "J_meV": -0.36}, {"pair": "Gd1–Gd2", "distance_Å": 3.7, "neighbours": 2, "spins": "opposed", "J_meV": -0.56}, {"pair": "Gd1–Gd2", "distance_Å": 4.04, "neighbours": 1, "spins": "parallel", "J_meV": -0.14}, {"pair": "Gd1–Gd2", "distance_Å": 4.17, "neighbours": 1, "spins": "opposed", "J_meV": -0.13}, {"pair": "Gd1–Gd2", "distance_Å": 4.4, "neighbours": 2, "spins": "parallel", "J_meV": -0.4}, {"pair": "Gd1–Gd2", "distance_Å": 5.6, "neighbours": 2, "spins": "parallel", "J_meV": -0.03}, {"pair": "Gd1–Gd2", "distance_Å": 5.7, "neighbours": 2, "spins": "opposed", "J_meV": -0.61}, {"pair": "Gd2–Gd2", "distance_Å": 3.88, "neighbours": 2, "spins": "parallel", "J_meV": 0.18}, {"pair": "Gd2–Gd2", "distance_Å": 4.13, "neighbours": 1, "spins": "opposed", "J_meV": -0.09}, {"pair": "Gd2–Gd2", "distance_Å": 4.27, "neighbours": 2, "spins": "opposed", "J_meV": -0.37}, {"pair": "Gd2–Gd2", "distance_Å": 5.67, "neighbours": 2, "spins": "opposed", "J_meV": -0.8}]}, "structure": {"cell": {"a": 13.08, "b": 3.879, "c": 10.012, "beta": 129}, "sites": [["Gd", "4i", 0.2437, 0, 0.353], ["Gd", "4i", 0.437, 0, 0.1445], ["N", "4i", 0.3547, 0, 0.6396], ["S", "2a", 0, 0, 0], ["S", "4i", 0.1698, 0, 0.7803]], "relaxed_in": "r²SCAN", "starting_structure": "a calculated one, made by putting other elements into a structure from the Materials Project or the Crystallography Open Database and relaxing it with the learned potential PET-OMat"}, "ground_state": {"method": "r²SCAN", "program": "dft", "energy_above_hull_meV_per_atom": 0, "magnetic_order": "antiferromagnetic"}, "notes_on_the_results": {"notes": ["They are fitted to E = −Σ J e·e over pairs of unit vectors, so a positive J favours parallel spins. There are 16 couplings, out to 6.6 Å, which take in those of longer bonds. Of the couplings, 2 are too small to tell from none, and taken as none. The fit has no separate term for 3 bonds within that reach, the shortest at 6.48 Å, so their couplings are either missing or taken in by others. The fit misses the energies by 0.01 meV per spin, where those energies span 4.3 meV per spin.", "All of one atom's couplings add up to: Gd1 +1.74, Gd2 +4.26 meV. In such a sum each counts as positive where it favours this order. In the model, parallel spins lie 4.3 meV per spin above this order, with the structure held.", "Cooled in UppASD, the model ends in a spiral or canted state, under 0.01 meV per spin below this order. That gain is 0.2% of the cooled state's energy. In that state the Gd1–Gd2 pairs at 3.70 Å that are opposed in this order have a mean cosine of −0.89, and the Gd1–Gd1 pairs at 3.88 Å that are parallel in this order have a mean cosine of +0.63. The gain is under twice what the fit misses its own energies by, so it doesn't show which state is really lower.", "In a classical Monte Carlo (UppASD) the cooled state orders at 7.9 K, against 14 K in mean field. That state isn't the collinear order that was calculated, but is nearly level with it and has no net moment either, so its temperatures are taken for the crystal's. Couplings that oppose this order cancel 33% of those that favour it. The Monte Carlo's figure is sensitive to errors in that share.", "The remaining notes are on the crystal's structure and ground state.", "Learned potentials relaxed some other structures of this formula and put them higher, and DFT didn't calculate them, so one may still be lower."]}, "run_times": {"this_property": ["r²SCAN single point, 16 runs (spin-polarised): from 14 s (9 atoms, 48 k-points) to 33 s (18 atoms, 24 k-points) on 4 vCPUs (Intel Xeon), summing to 6.9 min.", "r²SCAN single point, 9 runs (18 atoms, spin-polarised): from 5 s (24 k-points) to 19 s (36 k-points) on 16 vCPUs, summing to 1.8 min.", "UppASD, classical Heisenberg Monte Carlo temperature scan with the model's ground state (4 spins and 33 couplings per cell, supercells of some thousands of spins): 51 s on 16 vCPUs (AMD EPYC).", "Together these used 69 vCPU-minutes."]}}